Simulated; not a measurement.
{"formula": "AgHgBr4", "space_group": "C2/m", "property": "band gap", "method": {"name": "HSE06, without phonons or spin–orbit coupling", "program": "dft", "known_error": "We have no test on such magnets, and in our tests on 44 magnetic insulators of 3d metals HSE06 missed the measured gap by 0.7 eV on average."}, "notes": ["Whether the gap is direct is judged in the zone of the magnetic cell, which is twice as large as the crystal's primitive cell and folds its bands.", "HSE06 with spin–orbit coupling isn't set up here for magnets.", "Spin–orbit coupling, which is left out, may change this gap.", "The remaining notes are on the crystal's structure and ground state.", "Without a U, r²SCAN+rVV10 can turn an insulating oxide or halide with moments into a metal.", "r²SCAN+rVV10 can give a metal moments that are too large, or that the real one lacks, and can choose the wrong order."], "values": {"band_gap_eV": 0.38, "gap_type": "indirect", "least_direct_gap_eV": 0.59, "band_gap_with_spin_orbit_eV": null, "sizes_of_the_largest_moments_within_atomic_spheres_μB": {"Ag": 0.31, "Br": 0.25}}, "structure": {"cell": {"a": 13.495, "b": 3.87, "c": 7.266, "beta": 115.74}, "sites": [["Ag", "2a", 0, 0, 0], ["Hg", "2d", 0, 0.5, 0.5], ["Br", "4i", 0.132, 0, 0.4668], ["Br", "4i", 0.373, 0, 0.0255]], "relaxed_in": "r²SCAN+rVV10", "starting_structure": "a calculated one from the Alexandria database"}, "ground_state": {"method": "r²SCAN+rVV10", "program": "dft", "energy_above_hull_meV_per_atom": 32, "band_gap_eV": 0.0, "band_gap_with_spin_orbit_eV": 0.0, "magnetic_order": "antiferromagnetic"}, "run_times": {"this_property": ["HSE06 single point with band energies, 2 runs (12 atoms, 48 k-points, spin-polarised): 56 s (bands at 11 k-points) and 63 s (bands at 7 k-points) on 16 vCPUs (Intel Xeon).", "PBEsol+U single point (12 atoms, 8 k-points, spin-polarised): 9 s on 4 vCPUs (Intel Xeon).", "HSE06 single point (12 atoms, 48 k-points, spin-polarised): 59 s on 16 vCPUs (Intel Xeon).", "Together these used 48 vCPU-minutes."]}}